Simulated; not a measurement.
{"formula": "Cu2ZrTe3", "space_group": "C2/m", "property": "point defect", "of": {"defect": "V on Zr's site"}, "method": {"name": "r²SCAN+rVV10 supercell at one k-point, searched from several starting structures in PBEsol, corrected for its size, and set against HSE06's band edges", "program": "VASP 6.6.1, with our DFT code for the band edges and the permittivity, and pydefect 0.10.1 for the correction", "known_error": "Twenty-nine levels of Ti to Cu, nearly all in tetrahedral semiconductors, were 0.2 eV from measured ones on average, but both in gaps of over 3.5 eV were 0.8 too high; formation energies were 0.5 eV off for Schottky and Frenkel pairs, nearly all in halides, and a like calculation of neutral oxygen vacancies was 0.8 eV off; those tests had no host whose gap r²SCAN closes."}, "notes": ["Charges from +1 to −3 were calculated, in a supercell of 48 atoms whose images lie 10.9 Å apart. There, at one mean-value k-point, away from Γ, VASP relaxed 28 defect structures with PBEsol, and then, with r²SCAN+rVV10, the best at each charge that the defect held. A relaxation stops, often at its first step in the second functional, once it is predicted to gain under 4 meV more in the first or 8 meV in the second, and that gain is counted. One that runs out of steps may have up to 50 meV left. The size correction (after Kumagai and Oba) uses a static permittivity of 11 to 21 by axis, from our DFT code's perturbation theory with r²SCAN. That functional gives this crystal next to no gap, so the permittivity is a rough one, from a coarse k-mesh that avoids the points of high symmetry, and with the response to a field in HSE06.", "Where V has a partly filled d or f shell, its levels are less sure, since r²SCAN misplaces such a shell.", "Only the nearest neighbours are listed, so longer bonds may be left out.", "The remaining notes are on the crystal's structure and ground state.", "r²SCAN+rVV10 puts Cu's and Ag's filled d levels too high, so such a compound's gap is typically 0.6 to 1.1 eV too narrow, and can close."], "caution": "Some of these results are doubtful; see the notes after them.", "structure": {"cell": {"a": 20.375, "b": 4.062, "c": 7.289, "beta": 98.83}, "sites": [["Cu", "4i", 0.0487, 0, 0.1482], ["Cu", "4i", 0.2857, 0, 0.576], ["Zr", "4i", 0.3539, 0, 0.9493], ["Te", "4i", 0.079, 0, 0.8171], ["Te", "4i", 0.2499, 0, 0.2204], ["Te", "4i", 0.4154, 0, 0.6372]], "relaxed_in": "r²SCAN+rVV10", "starting_structure": "a calculated one from the Materials Project"}, "values": {"host_band_gap_eV": 0.3, "stable_charges": [0, -1], "further_charges_may_be_stable": true, "transition_levels": [{"charges": "0/-1", "above_valence_band_eV": null, "below_conduction_band_eV": null}], "formation_energy_with_fermi_level_at_valence_band_top_eV": {"+1": 0.97, "0": 0.42, "-1": 0.6, "-2": 1.23}, "formation_energy_with_fermi_level_in_mid_gap_eV": 0.42, "growth_for_these_energies": {"favours_the_defect": "most", "chemical_potentials_from_elements_at_0_K_eV": {"V": -1.07, "Zr": -2.71}, "in_equilibrium_with": ["elemental Cu", "solid VTe₂ (structure by analogy)", "solid Cu₃VTe₄ from the Materials Project"]}, "unpaired_electrons": {"0": 1, "-1": 2}}, "ground_state": {"method": "r²SCAN+rVV10", "program": "our DFT code", "energy_above_hull_meV_per_atom": 0, "magnetic_order": "none"}, "notes_on_the_results": {"notes": ["Aligned by the mean electrostatic potential, HSE06's valence-band top lies 0.29 eV below r²SCAN+rVV10's, and its conduction-band bottom 0.02 eV above r²SCAN+rVV10's, whose bands overlap by 0.01 eV with the supercell's settings. Since its bands meet or nearly do, r²SCAN+rVV10's edges needn't be the same states as HSE06's, so whatever rests on them is rough. Spin–orbit coupling is left out, and may narrow that gap by up to a few tenths of an eV. Unless it is said below, a deep level stays put while those edges move, so its depth changes by that edge's shift.", "It isn't clear whether one of its orbitals shifts with a band edge from r²SCAN to HSE06, which leaves its donor level and its acceptor level unsettled.", "At a charge of 0, with one unpaired electron and 69% of the atoms' spin on one V, it has 6 Te at 2.61 to 3.09 Å and 3 Cu at 2.76 to 3.09 Å, where Zr had 6 Te at 2.76 to 3.11 Å and 3 Cu at 2.86 to 3.00 Å. At a charge of −1, with two unpaired electrons and 84% of the atoms' spin on one V, it has 6 Te at 2.70 to 3.02 Å and 3 Cu at 2.81 to 3.19 Å, where Zr had 6 Te at 2.76 to 3.11 Å and 3 Cu at 2.86 to 3.00 Å.", "These numbers aren't settled, and are only for information. Counted from the valence-band top, the runs put the level (0/−1) at 0.18 eV.", "With the Fermi level at the valence-band top, the formation energy is 3.65 eV at a charge of −3. By these runs that charge is never stable, and in a larger cell the defect may not keep it."]}, "run_times": {"this_property": ["Our DFT code, r²SCAN single point (12 atoms, 36 k-points): 10 s on 4 vCPUs (AMD EPYC).", "Our DFT code, r²SCAN single point (12 atoms, 360 k-points): 16 s on 16 vCPUs (AMD EPYC).", "Our DFT code, r²SCAN single point with band energies, 3 runs (12 atoms, 160 k-points): from 10 s (bands at 21 k-points) to 22 s (bands at 233 k-points) on 16 vCPUs (AMD EPYC), summing to 43 s.", "Our DFT code, r²SCAN single point with band energies (12 atoms, 80 k-points, bands at 4 k-points): 20 s on 4 vCPUs (AMD EPYC).", "Our DFT code, HSE06 single point with band energies, 4 runs (12 atoms, 64 k-points): from 6.2 min (bands at 3 k-points) to 8.2 min (bands at 11 k-points) on 16 vCPUs (AMD EPYC), summing to 30 min.", "Our DFT code, HSE06 single point (12 atoms, 64 k-points): 3.6 min on 16 vCPUs (AMD EPYC).", "Our DFT code, r²SCAN DFPT permittivity and Born charges with their ground state, stopped by an error (12 atoms, 36 k-points): 4.5 min on 16 vCPUs (AMD EPYC).", "Our DFT code, HSE06 DFPT permittivity and Born charges with their ground state (12 atoms, 36 k-points): 46 min on 32 vCPUs (AMD EPYC).", "Our DFT code, r²SCAN DFPT Γ-point phonons with their ground state (12 atoms, 36 k-points): 19 min on 16 vCPUs (AMD EPYC).", "pydefect, finite-size charge corrections, 28 runs: 2 to 3 s each on 4 vCPUs (AMD EPYC), summing to 64 s.", "Its runs, timed or not, include those on the perfect crystal, and any on an element, but not those behind its hull of competing phases."]}}